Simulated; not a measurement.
{"material": "amorphous Si₆₈Zn₃₂ oxide", "family": "silicate glasses and oxynitrides", "design": {"base": "Si", "second": "Zn", "second_percent": 32, "third": null, "third_percent": 0, "fourth": null, "fourth_percent": 0, "nitrogen": 0}, "nominal_atomic_percent": {"O": 62.69, "Si": 25.37, "Zn": 11.94}, "method": "One cell of this glass, which learned potentials quenched from the melt and DFT then relaxed. One cell's values scatter about the glass's. Springs kept the hot anions from pairing. So fast a quench leaves more disorder than a real glass has, and the composition may really crystallise or unmix. VASP then calculated the cells in r²SCAN+rVV10 at one k-point, without spin. A learned potential proposes how the ions follow a strain or a field, and directions in which it slides are pinned. That can leave one cell's modulus a fifth too high. The moduli are Voigt's averages, an upper bound. Neighbours are counted within 1.32 times the cation's usual distance to its three nearest anions, and their means are over the cations. The mean bond length averages each kind of bond's median. The formation energy is from the elements' crystals and molecules, with no correction. The electrons' responses are plain r²SCAN's. The spectrum is of independent electrons on a finer mesh, with the empty bands raised by HSE06's shift. Tauc's line is fitted where α is 30,000 to 200,000 per cm, and no gap is given where it ends well below the cells' lowest transitions. The index is at 633 nm, from ε∞ in a finite field, with that spectrum's dispersion.", "check_against_measurements": {"summary": "Against measurements on dense films and bulk glasses of oxides and oxynitrides, this method's mean error, and its root-mean-square error in a change, were: density 1% low and 5% (45 cases); Young's modulus 18% low and 21% (29 cases); index 1% high and 3% (34 cases); dielectric constant κ 3% low and 37% (76 cases); Tauc gap 13% low and 23% (31 cases, and 1 with no value). Over amorphous materials of all sorts, they were 1% high and 2% for 50 bond lengths, and 1% high and 13% for 53 coordination numbers. No formation energy or thermal conductivity was compared.", "properties": {"density": {"bar": "met", "least_change_taken_as_resolved": "12%"}, "Young's modulus": {"bar": "missed, with an error in a change of 21% (23% among films), against a bar of 11% and 64% for predicting no change", "least_change_taken_as_resolved": "26%"}, "refractive index": {"bar": "missed, with an error in a change of 4.1% among films, against a bar of 3.5% and 19% for predicting no change", "least_change_taken_as_resolved": "7%"}, "dielectric constant κ": {"bar": "missed, with an error in a change of 37% (45% among films), against a bar of 15% and 90% for predicting no change", "least_change_taken_as_resolved": "57%"}, "Tauc gap": {"bar": "missed, with an error in a change of 23%, against a bar of 9% and 39% for predicting no change", "least_change_taken_as_resolved": "26%"}, "mean bond length": {"bar": "missed, with an error in a change of 2.7% among films, against a bar of 2% and 22% for predicting no change", "least_change_taken_as_resolved": "4%"}, "mean coordination number": {"bar": "missed, with an error in a change of 13% (15% among films), against a bar of 10% and 69% for predicting no change", "least_change_taken_as_resolved": "17%"}}}, "atoms_in_the_cell": {"O": 62, "Si": 25, "Zn": 12}, "density_g_per_cm3": 3.018, "youngs_modulus_gpa": 55.126, "mean_coordination": 4.0, "mean_bond_length_angstrom": 1.74, "formation_energy_ev_per_atom": -2.619, "static_dielectric_constant": 5.96, "refractive_index": 1.576, "tauc_gap_ev": 4.506, "bulk_modulus_gpa": 27.424, "shear_modulus_gpa": 23.66, "electronic_dielectric_constant": 2.447, "hse06_gap_between_levels_at_gamma_ev": 4.843, "failures": [], "structure_from_the_learned_potential": {"cubic_cell_side_angstrom": 11.198, "positions_angstrom": {"O": [[0.492, 4.211, 1.938], [5.681, 5.862, 8.608], [10.042, 8.406, 1.168], [11.178, 4.165, 5.456], [8.838, 11.066, 4.239], [11.194, 5.164, 8.785], [1.938, 8.827, 0.478], [8.357, 3.776, 2.056], [11.099, 1.616, 8.232], [3.318, 10.173, 2.324], [4.878, 2.762, 6.425], [3.067, 3.639, 8.081], [9.183, 9.119, 9.039], [4.79, 0.693, 4.729], [11.189, 11.053, 10.18], [3.036, 0.044, 11.11], [5.182, 10.396, 6.844], [0.92, 10.968, 1.442], [7.612, 8.23, 10.803], [6.464, 6.857, 6.205], [6.398, 9.711, 4.612], [9.504, 3.605, 10.114], [4.49, 7.037, 0.66], [9.864, 5.848, 0.302], [3.23, 2.88, 2.228], [1.451, 8.8, 3.613], [9.241, 8.532, 6.443], [6.905, 5.357, 10.894], [8.342, 6.735, 8.553], [9.345, 2.551, 4.589], [6.639, 8.903, 8.433], [1.451, 5.951, 6.711], [10.795, 6.537, 2.627], [4.591, 4.07, 10.181], [9.199, 0.751, 6.521], [4.337, 10.02, 9.226], [11.08, 10.23, 7.665], [4.289, 5.401, 6.477], [5.316, 3.194, 3.95], [5.758, 3.337, 1.442], [2.104, 0.125, 8.61], [7.053, 1.718, 5.441], [7.654, 2.152, 0.104], [4.121, 1.588, 9.387], [8.714, 5.114, 5.203], [11.176, 7.642, 8.039], [9.512, 11.097, 0.864], [2.067, 3.064, 10.361], [3.694, 9.578, 4.88], [6.972, 3.563, 9.102], [11.133, 2.069, 0.577], [4.492, 5.237, 2.629], [8.117, 6.743, 2.176], [7.182, 1.421, 2.569], [2.179, 6.238, 1.64], [2.53, 3.769, 5.58], [2.186, 6.658, 9.209], [8.554, 1.498, 8.934], [3.85, 7.702, 3.146], [1.57, 5.636, 4.051], [4.43, 7.887, 7.553], [9.362, 3.302, 7.111]], "Si": [[8.116, 2.744, 9.892], [3.748, 3.893, 6.634], [5.247, 6.502, 7.169], [3.443, 0.137, 9.551], [7.814, 8.135, 9.198], [0.963, 5.607, 2.565], [9.61, 6.869, 1.503], [1.399, 4.918, 5.478], [5.113, 9.282, 7.99], [10.204, 8.865, 7.726], [0.985, 6.35, 8.229], [3.77, 6.543, 2.049], [9.64, 3.816, 5.575], [3.483, 3.093, 9.542], [9.529, 1.79, 7.691], [0.512, 0.121, 8.67], [6.011, 4.748, 9.731], [2.388, 10.284, 1.022], [10.995, 0.483, 0.488], [8.539, 1.219, 5.083], [5.508, 2.078, 5.09], [4.591, 3.601, 2.54], [7.211, 2.677, 1.589], [5.068, 10.363, 5.21], [3.023, 9.058, 3.52]], "Zn": [[6.538, 6.896, 0.689], [9.166, 9.486, 11.06], [0.36, 3.429, 9.518], [2.877, 7.42, 10.719], [8.053, 9.525, 5.346], [8.485, 0.156, 2.404], [0.503, 8.669, 2.059], [10.005, 3.854, 0.957], [8.164, 5.194, 3.347], [9.413, 5.562, 9.651], [1.746, 2.898, 1.14], [8.262, 6.602, 6.537]]}}, "structure_relaxed_by_dft": {"cubic_cell_side_angstrom": 11.089, "positions_angstrom": {"O": [[0.425, 4.173, 1.954], [5.652, 5.928, 8.511], [9.807, 8.401, 1.262], [11.079, 4.125, 5.304], [8.774, 10.834, 4.157], [0.031, 5.039, 8.768], [1.821, 8.765, 0.534], [8.162, 3.642, 2.008], [11.012, 1.587, 8.179], [3.253, 10.072, 2.366], [4.907, 2.734, 6.376], [3.063, 3.585, 8.007], [9.14, 9.025, 8.909], [4.749, 0.74, 4.607], [0.065, 10.898, 10.074], [3.033, 0.041, 11.04], [5.178, 10.416, 6.767], [0.899, 10.963, 1.474], [7.521, 8.175, 10.653], [6.448, 6.829, 6.072], [6.288, 9.597, 4.516], [9.324, 3.554, 10.034], [4.447, 7.086, 0.721], [9.753, 5.831, 0.339], [3.122, 2.937, 2.407], [1.333, 8.791, 3.686], [9.201, 8.39, 6.332], [6.874, 5.347, 10.79], [8.292, 6.639, 8.435], [9.316, 2.431, 4.466], [6.633, 8.843, 8.248], [1.465, 5.829, 6.666], [10.692, 6.53, 2.641], [4.538, 4.165, 10.099], [9.204, 0.66, 6.432], [4.38, 9.954, 9.161], [11.081, 10.085, 7.556], [4.282, 5.354, 6.392], [5.415, 3.242, 3.922], [5.575, 3.211, 1.38], [2.175, 0.181, 8.523], [7.056, 1.634, 5.385], [7.436, 2.049, 0.017], [4.189, 1.624, 9.383], [8.583, 4.983, 5.094], [0.008, 7.506, 7.987], [9.398, 11.055, 0.793], [2.1, 3.049, 10.326], [3.593, 9.551, 4.924], [6.852, 3.569, 8.941], [11.032, 2.112, 0.434], [4.529, 5.234, 2.617], [7.965, 6.656, 2.212], [7.0, 1.272, 2.485], [2.172, 6.157, 1.595], [2.549, 3.687, 5.497], [2.232, 6.547, 9.145], [8.428, 1.458, 8.789], [3.711, 7.622, 3.234], [1.618, 5.614, 4.004], [4.395, 7.892, 7.381], [9.299, 3.234, 6.987]], "Si": [[7.955, 2.694, 9.741], [3.752, 3.842, 6.568], [5.218, 6.501, 7.04], [3.491, 0.177, 9.499], [7.761, 8.05, 9.055], [0.943, 5.57, 2.546], [9.458, 6.829, 1.554], [1.422, 4.842, 5.401], [5.105, 9.258, 7.874], [10.168, 8.74, 7.607], [1.013, 6.217, 8.187], [3.737, 6.521, 2.082], [9.559, 3.718, 5.441], [3.491, 3.11, 9.489], [9.457, 1.735, 7.591], [0.582, 0.099, 8.564], [5.965, 4.787, 9.615], [2.333, 10.211, 1.061], [10.89, 0.517, 0.444], [8.527, 1.101, 5.001], [5.535, 2.07, 5.033], [4.544, 3.596, 2.57], [7.027, 2.537, 1.517], [5.0, 10.314, 5.141], [2.911, 8.999, 3.585]], "Zn": [[6.447, 6.891, 0.689], [9.077, 9.427, 10.898], [0.324, 3.294, 9.543], [2.759, 7.335, 10.7], [7.921, 9.301, 5.275], [8.343, 0.038, 2.345], [0.394, 8.656, 2.127], [9.827, 3.821, 0.968], [7.861, 5.042, 3.292], [9.327, 5.499, 9.579], [1.743, 2.9, 1.18], [8.229, 6.447, 6.441]]}}, "run_times": ["melt and quench on the learned potential PET-MAD-S 1.6, 6 runs (99 to 102 atoms): 4,027 to 5,219 s each on 4 vCPUs (Intel Xeon).", "r²SCAN+rVV10 relaxation in VASP, 6 runs (99 to 102 atoms): 833 to 2,938 s each on 16 vCPUs (AMD EPYC).", "r²SCAN response to a field in VASP, 4 runs (99 to 102 atoms): 897 to 1,929 s each on 16 vCPUs (AMD EPYC, Intel Xeon).", "r²SCAN response to a field in VASP (again, by damped steps, as the Born charges had missed their sum rule) (99 atoms): 2,014 s on 16 vCPUs (AMD EPYC).", "r²SCAN+rVV10 force constants in VASP, 4 runs (99 to 102 atoms): 968 to 1,278 s each on 16 vCPUs (AMD EPYC).", "r²SCAN+rVV10 elastic constants in VASP, 6 runs (99 to 102 atoms): 1,545 to 2,628 s each on 16 vCPUs (AMD EPYC, Intel Xeon).", "HSE06 levels in VASP, 4 runs (99 to 102 atoms): 170 to 263 s each on 16 vCPUs (AMD EPYC, Intel Xeon).", "r²SCAN optical spectrum in VASP, 4 runs (99 to 102 atoms): 448 to 886 s each on 16 vCPUs (AMD EPYC, Intel Xeon)."]}